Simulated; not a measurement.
{"formula": "CsBrF6", "space_group": "R-3", "property": "lattice thermal conductivity", "of": {"temperature_K": 600}, "method": {"name": "the phonons' Boltzmann equation with three-phonon, four-phonon and isotope scattering, and wave-like tunnelling between branches, on forces from r²SCAN", "program": "The DFT code, phono3py 4.13 and FourPhonon 1.3, with our own scripts for the force constants", "known_error": "In our tests near 300 K, some in PBEsol, crystals that were too anharmonic for this method or had imaginary modes came out at 0.3 to 4 times the measured value."}, "notes": ["Wavevectors q are in the reciprocal axes of the conventional cell.", "The remaining notes are on the crystal's structure and ground state.", "The gap of a halide in r²SCAN is typically 25 to 35% too narrow, by our tests."], "caution": "Some of these results are doubtful; see the notes after them.", "values": {"conductivity_W_per_m_K": null}, "structure": {"cell": {"a": 7.886, "c": 8.006}, "sites": [["Cs", "3a", 0, 0, 0], ["Br", "3b", 0, 0, 0.5], ["F", "18f", 0.0521, 0.2139, 0.6377]], "relaxed_in": "r²SCAN", "starting_structure": "a measured one from the Crystallography Open Database"}, "ground_state": {"method": "r²SCAN", "program": "dft", "energy_above_hull_meV_per_atom": 0, "magnetic_order": "none"}, "notes_on_the_results": {"notes": ["The conductivity isn't settled, since at 600 K the calculated widths of its phonons are on average 49.1% of their frequencies, counting none as over 100%, and we trust this perturbation theory only up to 8%. Without four-phonon scattering, whose calculated rates are unsure once they are so high, the mean width would be 7.0%. The fitted force constants give no imaginary phonon.", "The solution itself came to 0.68 W/(m K), as a mean over directions. That and the figures below may be far off, and count as no values. In our tests, crystals that were too anharmonic mostly came out at 0.4 to 0.9 times their measured conductivities, but CuI at 4 times. The force constants were fitted to the forces in 170 randomly displaced supercells, with Born charges found by perturbation theory with r²SCAN.", "By direction, the solution came to 0.64 W/(m K) in the plane of a and b, and 0.74 along c.", "The heat capacity is 2.23 MJ/(m³ K). In displacements as large as classical thermal motion's, the cubic forces are 28% of the harmonic ones. The strongest bonds set that figure, which says little of a loosely held atom. Over all the modes, most of which carry little heat, the phonons' widths are on average 49.1% of their frequencies, and would be 7.0% without four-phonon scattering. Four-phonon collisions make 57% of the scattering of those that carry the heat.", "Half of the heat is carried by phonons below 30 cm⁻¹, and nine tenths below 535, in a spectrum that reaches 587 and whose widest gap runs from 244 to 417. Half is carried by free paths of over 0.78 nm, in modes that hold 2.2% of the heat capacity. Half is carried by phonons that are faster than 2.0 km/s, and half by those that live longer than 0.46 ps. These medians follow whichever modes still carry the heat, so more scattering can raise them.", "By frequency, in steps of 100 cm⁻¹ from zero, the shares of the heat are 74, 1, 1, 0, 8 and 17%. By branch, counted from the lowest at each wavevector, the first 6 carry 36, 19, 15, 2, 0 and 0%, and the other 18 together 27%.", "These are the 8 modes with the largest shares of the heat on this mesh of 1,701 wavevectors, each with its number of equivalent wavevectors, its frequency, speed and lifetime, and their joint share: branch 3 at q = (1/9, 0, 0), ×6, 15 cm⁻¹, 2.6 km/s, 2.1 ps, 2.1%; branch 2 at q = (1/9, 0, 0), ×6, 9 cm⁻¹, 1.6 km/s, 4.9 ps, 1.8%; branch 1 at q = (0, 1/9, 1/7), ×6, 10 cm⁻¹, 1.6 km/s, 4.8 ps, 1.7%; branch 3 at q = (0, 1/9, 1/7), ×6, 19 cm⁻¹, 2.5 km/s, 1.6 ps, 1.4%; branch 3 at q = (1/9, 0, 1/7), ×6, 19 cm⁻¹, 2.5 km/s, 1.7 ps, 1.4%; branch 1 at q = (1/9, 0, 0), ×6, 4 cm⁻¹, 0.73 km/s, 15 ps, 1.1%; branch 2 at q = (0, 1/9, 1/7), ×6, 14 cm⁻¹, 2.1 km/s, 1.8 ps, 1.1%; branch 2 at q = (1/9, 0, 1/7), ×6, 15 cm⁻¹, 2.0 km/s, 1.8 ps, 1.0%. The modes nearest Γ also stand for the longer waves that the mesh misses, so their shares, and those of the lowest frequencies, depend on the mesh. The four-phonon rates are sampled at random, so the lifetime and share of a mode that is scattered mostly that way can be far off.", "It would be 59% higher without four-phonon scattering, the same with one isotope of each element, and the same by relaxation times. Tunnelling between modes gives 82% of it, or 0.56 W/(m K), which is left out of the shares of the heat above. In grains of 100 nm, whose walls scatter every phonon, it is 0.67 W/(m K), or 99% as much. That includes 0.56 W/(m K) of tunnelling, which was calculated again with the walls' scattering added to the modes' widths. Of the heat in those grains, tunnelling aside, half is carried below 30 cm⁻¹ and nine tenths below 535, and the lowest three branches carry 70%. With tunnelling, the conductivity within such a grain is 0.64 W/(m K) along a, 0.64 along b and 0.74 along c. Tunnelling isn't calculated again for the mean values without four-phonon scattering and with one isotope of each element, but is held at 0.56 W/(m K).", "By the fitted force constants, the lowest optical mode at Γ is 66 cm⁻¹, moving the atoms mostly perpendicular to c, with 59% of its kinetic energy on Cs, 25% on F and 17% on Br; and the lowest mode of the waves that double the cell, at q = (0, 1/2, 1), is 20 cm⁻¹, moving the atoms mostly along c, with 42% of its kinetic energy on Cs, 34% on F and 24% on Br. Under 40 cm⁻¹ the fit can be off by tens of cm⁻¹, and can hide a weak instability. A mode can be low because its atoms are heavy, so these shares needn't show which atom is held most loosely.", "At 600 K its phonons are strongly damped. Heat then also shifts their frequencies, which is left out, and can change the value by a third or more.", "A separate calculation of its harmonic spectrum, by frozen waves, found no imaginary mode at its own wavevectors."]}, "run_times": {"this_property": ["Drawing of randomly displaced supercells: 1 s on 4 vCPUs (Intel Xeon).", "r²SCAN single point, 172 runs: from 6 s (24 atoms, 2×2×2 k-mesh) to 23 s (40 atoms, 9 k-points) on 4 vCPUs (AMD EPYC), summing to 40 min.", "r²SCAN single point, 2 runs (40 atoms, 12 k-points): 10 to 11 s each on 16 vCPUs (AMD EPYC).", "r²SCAN DFPT permittivity and Born charges with their ground state (8 atoms, 81 k-points, further k-points of its own for the field's response): 8 s on 16 vCPUs (AMD EPYC).", "phono3py and FourPhonon, phonon Boltzmann transport with three-phonon scattering and randomly sampled four-phonon processes, after a fit of force constants to given forces (8 atoms, 1,701 three-phonon q-points): 4.8 min on 16 vCPUs (Intel Xeon).", "Together these used 4.0 vCPU-hours."]}}